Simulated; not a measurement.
{"formula": "Cu4ZnFeGe2S8", "space_group": "Amm2", "property": "electric field gradients and quadrupole couplings", "method": {"name": "r²SCAN", "program": "dft", "known_error": "In our tests on 74 crystals, none a known magnet or with a U, 83 quadrupole couplings lay typically 10% from the measured ones, but small ones can be far off, and in four salts with nearly degenerate d orbitals Fe's Mössbauer splittings were mostly 1.6 to 3 times too large."}, "notes": ["The gradients are for atoms at rest. Vzz is the tensor's principal value of largest size. A coupling is the size of eQVzz/h, for the isotope's tabulated quadrupole moment Q (Stone, IAEA, INDC(NDS)-0833, 2021). A site's number counts its element's sites in the structure's order.", "The gradients are those of the magnetic state, whose order, uneven filling of the orbitals or slight distortion can give a site a gradient or an asymmetry that the structure's symmetry forbids. Where it makes a site's atoms differ, the largest is given. An NQR line leaves out the hyperfine field of that order, which would split it.", "The remaining notes are on the crystal's structure and ground state.", "r²SCAN can choose the wrong magnetic order, or give one to a crystal that really has none."], "caution": "The crystal's structure or ground state is in some doubt; see the notes after the results.", "values": {"sites": {"Cu": {"Vzz_1e21_V_per_m2": -1.54, "asymmetry": 0.09, "isotope": "63Cu", "quadrupole_coupling_size_MHz": 8.18, "highest_NQR_line_MHz": 4.1}, "Zn": {"Vzz_1e21_V_per_m2": 2.29, "asymmetry": 0.06, "isotope": "67Zn", "quadrupole_coupling_size_MHz": 6.76, "highest_NQR_line_MHz": 2.03}, "Fe": {"Vzz_1e21_V_per_m2": -10.9, "asymmetry": 0.02}, "Ge1": {"Vzz_1e21_V_per_m2": -0.94, "asymmetry": 0.04, "isotope": "73Ge", "quadrupole_coupling_size_MHz": 4.44, "highest_NQR_line_MHz": 0.74}, "Ge2": {"Vzz_1e21_V_per_m2": -1.02, "asymmetry": 0.29, "isotope": "73Ge", "quadrupole_coupling_size_MHz": 4.82, "highest_NQR_line_MHz": 0.799}, "S1": {"Vzz_1e21_V_per_m2": 12.6, "asymmetry": 0.06, "isotope": "33S", "quadrupole_coupling_size_MHz": 21.2, "highest_NQR_line_MHz": 10.6}, "S2": {"Vzz_1e21_V_per_m2": 12.1, "asymmetry": 0.35, "isotope": "33S", "quadrupole_coupling_size_MHz": 20.4, "highest_NQR_line_MHz": 10.4}, "S3": {"Vzz_1e21_V_per_m2": 12.2, "asymmetry": 0.34, "isotope": "33S", "quadrupole_coupling_size_MHz": 20.5, "highest_NQR_line_MHz": 10.5}, "S4": {"Vzz_1e21_V_per_m2": 12.5, "asymmetry": 0.07, "isotope": "33S", "quadrupole_coupling_size_MHz": 21.0, "highest_NQR_line_MHz": 10.5}}}, "structure": {"cell": {"a": 7.487, "b": 7.488, "c": 10.534}, "sites": [["Cu", "8f", 0.2512, 0.2492, 0], ["Zn", "2a", 0, 0, 0.2499], ["Fe", "2b", 0.5, 0, 0.7504], ["Ge", "2a", 0, 0, 0.7513], ["Ge", "2b", 0.5, 0, 0.2488], ["S", "4c", 0.2459, 0, 0.8761], ["S", "4c", 0.258, 0, 0.3769], ["S", "4d", 0, 0.2422, 0.6224], ["S", "4e", 0.5, 0.2457, 0.1248]], "relaxed_in": "r²SCAN", "starting_structure": "a calculated one from the Materials Project"}, "ground_state": {"method": "r²SCAN", "program": "dft", "energy_above_hull_meV_per_atom": 2, "magnetic_order": "antiferromagnetic"}, "notes_on_the_results": {"notes": ["Among the atoms of Cu, Vzz lies along 4 different directions.", "By Löwdin's projections, Cu's d orbitals hold 9.79 electrons, and dxy + dx²−y² − (dxz + dyz)/2 − dz² is −0.02, with z along the axis of Vzz. These counts move charge from anions to cations, so they compare only between sites with like neighbours, and to about 0.03 electron. A positive imbalance makes Vzz more positive, but uneven p orbitals, which aren't counted, often outweigh it.", "The remaining notes are on the crystal's structure and ground state.", "Without a U, the gap in r²SCAN of a compound with moments on an open d shell can be several times too narrow."]}, "run_times": {"this_property": ["r²SCAN single point with electric field gradients (32 atoms, 64 k-points, spin-polarised): 2.1 min on 16 vCPUs (AMD EPYC).", "r²SCAN single point (32 atoms, 64 k-points, spin-polarised): 2.2 min on 16 vCPUs (AMD EPYC).", "Together these used 70 vCPU-minutes."]}}